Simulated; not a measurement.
{"formula": "MnTe2", "space_group": "Pa-3", "property": "relaxed structure and ground state", "method": {"name": "PBE+U (U = 3.9 eV on Mn)", "program": "dft", "in_general": "The crystal is relaxed with density functional theory in a plane-wave PAW code, using PBE+U, with spin. That is PBE, a GGA functional, with Dudarev's U of 2.4 eV on V, 2.8 eV on Cr, 3.9 eV on Mn, 3.5 eV on Fe, 3.32 eV on Co, 6.2 eV on Ni, 4.38 eV on Mo and 6.2 eV on W. DFT starts from a learned potential's guess (PET-MAD or PET-OMat) where that lies near the starting structure, and from the starting structure too where the guess goes far. A few collinear magnetic orders are tried wherever a moment survives, and the relaxation keeps the starting symmetry unless such an order, or an order of the orbitals, lowers it. All this is at 0 K, for perfectly ordered crystals, without zero-point energy, spin–orbit coupling or long-range dispersion forces. Each U acts on the metal's d orbitals, made orthogonal to its neighbours' orbitals. The values are those that Wang et al. use (2021, Sci. Rep. 11, 15496), but we refitted V's, Cr's and Fe's to measured enthalpies, since theirs act on other orbitals and are too strong on these. With a U the d electrons can settle in several states. So where a magnetic ion's electrons have a choice of orbitals, or a magnet has little or no gap, the DFT code searches for the lowest state within the cell. Where its orbitals have less symmetry than the crystal, the atoms are free to follow.", "caveats": ["The U was chosen for oxides and halides. In our tests with r²SCAN and its own U on 17 magnetic insulators of Cr to Ni with S, Se or Te, the gaps missed the measured ones by 0.6 eV on average with that U, and by 0.7 without. Those of Cr and Mn stayed too narrow, and those of FePS₃, La₂Co₂O₃Se₂ and NiS₂ became about 1 eV too wide. It also gave gaps of about 1.5 eV to NiS, which is probably a metal (Panda et al., arXiv:1311.7443), and to FeS as it relaxed from NiS's structure, though its real form has 0.04 (quoted by Ricci and Bousquet, arXiv:1511.01327).", "Spin–orbit coupling, which is left out, may narrow this gap. In our tests on 257 tellurides, pooled over methods from PBE and r²SCAN to hybrids and G₀W₀, it took 0.2 eV off the gap in the median, and up to 0.6.", "The reference energies of O₂, F₂, Cl₂ and each metal with a U, and most values of U, were fitted to measured formation enthalpies, which may have included this crystal's."]}, "notes": ["The U was chosen for oxides and halides. In our tests with r²SCAN and its own U on 17 magnetic insulators of Cr to Ni with S, Se or Te, the gaps missed the measured ones by 0.6 eV on average with that U, and by 0.7 without. Those of Cr and Mn stayed too narrow, and those of FePS₃, La₂Co₂O₃Se₂ and NiS₂ became about 1 eV too wide. It also gave gaps of about 1.5 eV to NiS, which is probably a metal (Panda et al., arXiv:1311.7443), and to FeS as it relaxed from NiS's structure, though its real form has 0.04 (quoted by Ricci and Bousquet, arXiv:1511.01327)."], "caution": "Some of these results are doubtful; see the notes after them.", "values": {"volume_Å3_per_atom": 29.43, "density_g_per_cm3": 5.83, "formation_energy_eV_per_atom": -0.36, "band_gap_eV": 0.68, "least_direct_gap_eV": 0.68, "magnetic_order": "antiferromagnetic", "net_spin_moment_μB_per_formula_unit": 0.0, "largest_atomic_spin_moment_μB": 4.57}, "structure": {"cell": {"a": 7.069}, "sites": [["Mn", "4a", 0, 0, 0], ["Te", "8c", 0.3858, 0.3858, 0.3858]], "relaxed_in": "PBE+U (U = 3.9 eV on Mn)", "starting_structure": "a measured one from the Crystallography Open Database", "before_relaxation": {"space_group": "Pa-3", "cell": {"a": 6.943}, "sites": [["Mn", "4a", 0, 0, 0], ["Te", "8c", 0.386, 0.386, 0.386]]}}, "measured": ["Measured at an unlisted temperature: a = 6.943 Å (Elliott, Journal of the American Chemical Society, 1937; COD 1011352). Cells that old were often given in kX units, and so may be 0.2% too short. The relaxed volume is 5.5% larger. In the measured cell, the relaxed fractional coordinates put every atom within 0.01 Å of its measured place."], "notes_on_the_results": {"notes": ["Relaxed MnTe₂: space group Pa-3, 12 atoms in the primitive cell, 29.43 Å³ per atom, 5.83 g/cm³", "Neighbours: Mn has 6 Te at 2.96 Å [MnTe₆ octahedron, angles 86 to 94°]. Te has 1 Te at 2.80 Å and 3 Mn at 2.96 Å.", "DFT ends in this structure both from the starting structure and from a learned potential's guess.", "Formation energy: −0.360 eV per atom, from Mn's fitted energy and trigonal Te (space group P3_121).", "Magnetism: antiferromagnetic, with no net moment. Spins are opposed in 2/3 of the Mn–Mn pairs at 5.00 Å and in 1/3 at 7.07 Å. The moments within atomic spheres, whose radii are about 0.4 of each atom's shortest bond and so grow with it, are Mn ±4.57 μB.", "This is the lowest state found from seven collinear starts. On the structure relaxed from parallel spins, rougher runs with fewer k-points give the states these energies in meV per Mn, by the share of Mn–Mn pairs that are opposed: this order (2/3 at 5.02 Å and 1/3 at 7.10 Å), −35; 2/3 at 5.02 Å and none at 7.10 Å, −34; half at 5.02 Å and all at 7.10 Å, −28; half at 5.02 Å and 2/3 at 7.10 Å, −28; parallel, 0. With each relaxed and with the full k-points, this state lies 37 meV per Mn below parallel spins. In the rougher runs, another order has nearly this one's energy, and a gap in PBE+U that is about 0.4 eV narrower. The list leaves out further states, from −26 up.", "Occupations of the d shells' natural orbitals, out of 1 for each spin, with U = 3.9 eV on Mn: Mn, majority 1.00 × 3, 0.99 × 2 and minority 0.13, 0.12, 0.02, 0.01 × 2.", "Band gap (PBE+U): 0.68 eV, direct. That is in the zone of the magnetic cell, which is twice as large as the crystal's primitive cell and folds its bands. Spin–orbit coupling, which is left out, may narrow this gap. In our tests on 257 tellurides, pooled over methods from PBE and r²SCAN to hybrids and G₀W₀, it took 0.2 eV off the gap in the median, and up to 0.6.", "The formation energy rests on energies that were fitted to oxides and halides. In our tests in r²SCAN+U such fitted energies missed the enthalpies of 11 chalcogenides and nitrides of Ti, Cr, Mn, Ce and uranium by 0.05 eV per atom on average. Several other such compounds missed by 0.25 to 0.8, and crystals like those get no formation energy here."], "on_the_method": {"caveats": ["The formation energy rests on energies that were fitted to oxides and halides. In our tests in r²SCAN+U such fitted energies missed the enthalpies of 11 chalcogenides and nitrides of Ti, Cr, Mn, Ce and uranium by 0.05 eV per atom on average."]}}, "run_times": {"this_calculation": ["PBE+U single point, 15 runs (spin-polarised): from 6 s (12 atoms, 54 k-points) to 67 s (24 atoms, 16 k-points, light settings) on 4 vCPUs (AMD EPYC), summing to 6.9 min.", "PBE+U single point, 2 runs (spin-polarised): 15 s (12 atoms, 128 k-points) and 24 s (24 atoms, 64 k-points) on 16 vCPUs (AMD EPYC).", "PBE+U search for the lowest filling of the orbitals, 2 runs (12 atoms, 3×3×3 k-mesh, spin-polarised, light settings): 4 to 41 s each on 4 vCPUs (AMD EPYC).", "PBE+U relaxation, 3 runs (spin-polarised): from 11 s (12 atoms, 54 k-points, 5 steps) to 36 s (24 atoms, 24 k-points, 5 steps) on 16 vCPUs (AMD EPYC), summing to 64 s.", "PBE+U relaxation, 2 runs (12 atoms, 54 k-points, spin-polarised): 10 s (2 steps) and 15 s (5 steps) on 4 vCPUs (AMD EPYC).", "PBE+U single point with band energies, 2 runs (24 atoms, 64 k-points, spin-polarised): 34 s (bands at 4 k-points) and 80 s (bands at 72 k-points) on 16 vCPUs (AMD EPYC).", "Together these used 90 vCPU-minutes."]}}